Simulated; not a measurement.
{"formula": "Dy(HCO2)3", "space_group": "R3m", "property": "relaxed structure and formation energy", "method": {"name": "r²SCAN", "program": "our DFT code", "known_error": "On compounds of trivalent lanthanides with 4f in the core in our tests, it missed measured volumes by 1.5% and five formation enthalpies by 0.1 eV per atom on average. Its competing phases and elements may have used any of our builds. Put on one zero, their energies agreed within 0.13 meV per atom in nine of ten, but about one magnetic run in fifty ended in another state."}, "notes": ["A learned potential took the relaxation's first steps, and DFT finished it. No distortion of lower symmetry was looked for, except any that an order of spins or orbitals brings, so the crystal may be unstable against one.", "The hull is built from a list of measured and predicted phases of these elements, in the same method. Most of those were relaxed by a learned potential and then loosely by DFT, which in a few left the potential's cell as it was.", "The formation energy leaves out zero-point energy, which matters with so much hydrogen.", "An organic compound can lie far above the hull and still keep, since its bonds change only over high barriers.", "A label such as O1 counts that element's sites, in the structure's order.", "Our list of phases has no other structure of this formula, so none was compared.", "Dy is calculated as trivalent, with its 4f electrons held in the core, so their moment and levels are left out. Its PAW file is pslibrary's, regenerated with an added f projector that was set by agreement with VASP.", "Holding 4f in the core leaves false steps in formation energy from one lanthanide to the next. In our tests against measurement, and relative to La₂O₃, the sesquioxides in plain r²SCAN are bound too weakly by 0.4 eV for each Pr, 0.25 for Nd and 0.1 for Sm, and too strongly by up to 0.1 for Tb to Er and 0.2 for Tm. Gd's and Lu's, with 4f in the valence, are 0.15 and 0.2 too weak on that scale. The steps are smaller in alloys. The energy above the hull mostly cancels these steps. A frozen 4f shell overstates the lanthanides' contraction. In our r²SCAN tests against measured cells, insulators' volumes were typically 2% too large with Pr or Nd and 1 to 2% too small with Dy to Tm, against 0.5% too large with Y, La or Lu.", "The gap in r²SCAN is usually too narrow, but the 4f levels that are left out, above all Pr's and Tb's, can really lie inside a wide gap, and make the real one narrower still."], "values": {"formation_energy_eV_per_atom": -1.553, "energy_above_hull_meV_per_atom": 129, "band_gap_eV": 4.55, "gap_is_direct": true, "least_direct_gap_eV": 4.55, "density_g_per_cm3": 4.05, "volume_Å3_per_atom": 9.38, "magnetic_order_without_4f_moments": "none", "dimensions_of_bonding": 3, "is_polar": true, "nearest_neighbours_Å": {"H–C": 1.09, "C–O": 1.25, "Dy–O": 2.35}, "neighbours": {"Dy": "9 O (3 at 2.35, 3 at 2.46 and 3 at 2.50 Å)", "H": "1 C at 1.09 Å", "C": "1 H at 1.09 Å and 2 O at 1.25 and 1.27 Å (O–C–O 124°)", "O1": "1 C at 1.25 Å and 1 Dy at 2.35 Å", "O2": "1 C at 1.27 Å and 2 Dy at 2.46 and 2.50 Å"}, "shortest_distances_of_other_pairs_Å": {"Dy–Dy": 3.95}, "lowest_mixture_of_other_formulas": [{"formula": "Dy2(CO3)3", "space_group": "I2_13", "share_of_atoms": 0.538, "formation_energy_eV_per_atom": -2.452, "structure_is_by_analogy": true}, {"formula": "H2O", "space_group": "Cmc2_1", "share_of_atoms": 0.346, "formation_energy_eV_per_atom": -1.045, "structure_is_from": "the Materials Project"}, {"formula": "C", "share_of_atoms": 0.115}], "energy_above_that_mixture_meV_per_atom": 129}, "structure": {"cell": {"a": 10.342, "c": 3.951}, "sites": [["Dy", "3a", 0, 0, 0], ["H", "9b", 0.1614, 0.8386, 0.4769], ["C", "9b", 0.1796, 0.8204, 0.2125], ["O", "9b", 0.1313, 0.8687, 0.9836], ["O", "9b", 0.2494, 0.7506, 0.1604]], "relaxed_in": "r²SCAN", "before_relaxation": {"source": "a calculated one from the Open Quantum Materials Database", "space_group": "R3m", "cell": {"a": 10.332, "c": 3.904}, "sites": [["Dy", "3a", 0, 0, 0], ["H", "9b", 0.1604, 0.8396, 0.4835], ["C", "9b", 0.1793, 0.8207, 0.2147], ["O", "9b", 0.1313, 0.8687, 0.978], ["O", "9b", 0.2497, 0.7503, 0.163]]}}, "notes_on_the_results": {"notes": ["Through its 9 O, Dy shares faces with 2 Dy. That count leaves out C.", "The formation energy is relative to hcp Dy (taken without spin, though weak 5d moments would lower that metal by about 20 meV per atom in r²SCAN with 4f frozen), H₂ molecules, graphite and O₂ molecules.", "No moments survive from a start with parallel spins.", "The band gap is direct, at the zone-boundary point k = (0, 1, 0.5). Here k is in the reciprocal axes of the conventional cell."]}, "run_times": {"relaxation_and_ground_state": ["The learned potential PET-OMat, first guess at the structure, which DFT may not use (13 atoms): 11 s on 4 vCPUs (AMD EPYC).", "Our DFT code, r²SCAN single point, 2 runs (13 atoms): 14 s (112 k-points, spin-polarised) and 15 s (432 k-points) on 4 vCPUs (AMD EPYC).", "Our DFT code, r²SCAN relaxation (13 atoms, 112 k-points, 6 steps): 15 s on 4 vCPUs (AMD EPYC).", "Our DFT code, r²SCAN single point with band energies, 3 runs (13 atoms, 112 k-points): from 9 s (bands at 38 k-points) to 12 s (bands at 83 k-points) on 4 vCPUs (AMD EPYC), summing to 32 s.", "Together these used 5.8 vCPU-minutes."]}}